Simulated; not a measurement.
{"formula": "Ca3In2Si3O12", "space_group": "Ia-3d", "property": "vacancy", "of": {"defect": "In vacancy", "charge": 0}, "method": {"name": "r²SCAN supercell, relaxed in a fixed cell", "program": "dft", "known_error": "In 25 pure metals the vacancy's energy was 0.3 eV from the measured one on average and up to 1.1 eV off, and five vacancies other than O's in compounds with a gap were 0.2 to 1.1 eV too low; no alloy or metallic compound was checked, and of magnetic compounds only two oxides, whose O vacancies were 0.3 and 0.9 eV too high."}, "notes": ["It is in a supercell of 80 atoms that repeats every 10.7 Å.", "In the compound the chemical potential of In is at most its element's, and wherever it is lower, the vacancy costs less by as much.", "Only the neutral defect was calculated, though in a crystal with a gap a charged one may cost less.", "The remaining notes are on the crystal's structure and ground state.", "The gap in r²SCAN is typically 20 to 30% too narrow, by our tests."], "caution": "Some of these results are doubtful; see the notes after them.", "values": {"formation_energy_with_its_atom_put_in_its_element_eV": 10.16, "the_same_with_no_atom_moved_eV": 10.8, "element_as": "tetragonal In (space group I4/mmm)", "change_of_net_moment_muB": 1.0}, "structure": {"cell": {"a": 12.331}, "sites": [["Ca", "24c", 0.125, 0, 0.25], ["In", "16a", 0, 0, 0], ["Si", "24d", 0.375, 0, 0.25], ["O", "96h", 0.0404, 0.0528, 0.6611]], "relaxed_in": "r²SCAN", "starting_structure": "a calculated one from the Materials Project"}, "ground_state": {"method": "r²SCAN", "program": "dft", "energy_above_hull_meV_per_atom": 0, "magnetic_order": "none"}, "notes_on_the_results": {"notes": ["Relaxing moves the nearest atoms: 6 O by between 0.34 Å inwards and 0.15 Å outwards. That counts only the distance from the site, and the whole move is up to 1.02 Å. The distances that shorten by 0.4 Å or more, to under 3.6 Å, are 1 O–O from 3.03 to 1.49 Å, 1 Ca–O from 3.93 to 3.23 Å, 1 Ca–O from 3.93 to 3.37 Å, 1 O–Si from 3.38 to 2.67 Å, 1 O–Si from 3.79 to 2.75 Å, 1 O–O from 3.52 to 2.95 Å and 2 more, which may include new bonds.", "The crystal's gap in r²SCAN is 4.57 eV, and the vacancy leaves 2.0 electrons in it, about 0.4 eV above the valence band, and 1.0 empty states in it, about 0.5 eV above the valence band, and 2.0 empty states in it, about 4.0 eV above the valence band. Further filled levels lie up to about 0.3 eV above the valence band.", "Many real oxides, nitrides and halides trap a hole on one or two anions beside a cation's vacancy, and a functional without exact exchange tends to spread it. So such a vacancy's empty levels may lie much deeper in the gap, and nothing here shows that it is a shallow acceptor.", "A learned potential (PET-OMat) gave DFT its first guess. It also pushed the atoms around this vacancy to look for other minima, and the lowest that it reached in that way led DFT to the form that counts. Such a search can miss a still lower one. Three further starting structures for DFT had a new bond between two of the vacancy's anions, or one anion moved into the empty site. Those gave no clearly lower form. Also relaxed: the same site from its first guess, 0.03 eV higher (its largest move is Ca's 0.17 Å); the same site from a starting structure with bonded anions, 0.35 eV higher (its largest move is O's 1.95 Å, its shortest new contact is O–O at 1.36 Å and its highest filled level lies about 0.6 eV above the valence band)."]}, "run_times": {"this_property": ["The learned potential PET-OMat, relaxations of a supercell with a vacancy (79 atoms, 1 defect position): 90 s on 16 vCPUs (AMD EPYC).", "r²SCAN relaxation in a fixed cell, 11 runs (2×2×2 k-mesh): from 13 s (79 atoms, 6 steps) to 99 s (79 atoms, spin-polarised, 7 steps) on 16 vCPUs (AMD EPYC), summing to 9.3 min.", "r²SCAN single point, 16 runs: from 11 s (80 atoms, 3×3×3 k-mesh) to 2.0 min (79 atoms, 3×3×3 k-mesh, spin-polarised) on 16 vCPUs, summing to 12 min.", "r²SCAN single point (80 atoms, 2×2×2 k-mesh): 30 s on 4 vCPUs (Intel Xeon).", "Together these used 6.0 vCPU-hours.", "Its runs, timed or not, include those on the perfect crystal, but not any shared ones behind its element's energy."]}}